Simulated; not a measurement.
{"formula": "SiO2", "space_group": "P3_221", "property": "band gap under pressure", "method": {"name": "r²SCAN, from cells of slightly less and more volume with the shape and atoms relaxed, at 0 K", "program": "dft", "known_error": "In our tests of r²SCAN on nine mostly stiff crystals without moments, the gap's dE/d ln V was on average 1.0 eV from the measured one and its dE/dP 7 meV per GPa, though a soft crystal's error per GPa can be many times that."}, "notes": ["The remaining notes are on the crystal's structure and ground state.", "The gap in r²SCAN is typically 20 to 30% too narrow, by our tests."], "values": {"gap_slope_with_pressure_meV_per_GPa": 91.3, "gap_slope_with_log_volume_eV": -3.55, "least_direct_gap_slope_with_log_volume_eV": -3.02, "hydrostatic_bulk_modulus_GPa": 38.9}, "measured": ["The measured bulk modulus is 37.1 GPa, on a single crystal (quoted by Glinnemann et al., Zeitschrift für Kristallographie, 1992).", "Crystals usually soften as they warm, so a modulus that is measured at room temperature tends to lie below the true one at 0 K.", "Measured: bulk modulus 38 GPa (trigonal, polycrystal, 293 K).", "Measured: bulk modulus 36.6 GPa (quartz).", "Measured: bulk modulus 38 GPa (α-quartz)."], "structure": {"cell": {"a": 4.922, "c": 5.417}, "sites": [["Si", "3a", 0.4692, 0, "2/3"], ["O", "6c", 0.1446, 0.7313, 0.5485]], "relaxed_in": "r²SCAN", "starting_structure": "a measured one from the Crystallography Open Database"}, "ground_state": {"method": "r²SCAN", "program": "dft", "energy_above_hull_meV_per_atom": 0, "band_gap_eV": 6.6, "magnetic_order": "none"}, "notes_on_the_results": {"notes": ["With 2% less and more volume (steps of 0.02 in ln V), and the shape and atoms relaxed, the pressure changes by +0.80 and −0.75 GPa, which is a bulk modulus of 38.9 GPa. Each 1% of volume changes a by 0.36% and c by 0.27%.", "The r²SCAN gap changes by +71 meV when squeezed and by −71 meV when stretched, so dE/d ln V is −3.55 eV and dE/dP is 91.3 meV per GPa.", "The least direct gap changes by +60 meV when squeezed and by −61 meV when stretched, so its dE/d ln V is −3.02 eV and its dE/dP is 77.7 meV per GPa."]}, "run_times": {"this_property": ["r²SCAN relaxation in a fixed cell, 5 runs (9 atoms, 448 k-points): from 7 s (2 steps) to 24 s (5 steps) on 16 vCPUs, summing to 82 s.", "r²SCAN single point with band energies, 3 runs (9 atoms, 5×5×5 k-mesh, bands at 42 k-points): 7 s each on 4 vCPUs, summing to 21 s.", "Together these used 23 vCPU-minutes."]}}